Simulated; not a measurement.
{"formula": "IrIn5", "space_group": "Pmma", "property": "optical response and colour of a metal", "method": {"name": "r²SCAN", "program": "dft", "known_error": "In our tests on 21 metals, its reflectance near 633 nm missed the measured one by 4 percentage points in the median, but by 19 to 28 in copper, TiN and AuAl₂, and in an earlier test by 38 in VN."}, "notes": ["The spectrum is that of independent particles, without local fields or spin–orbit coupling. The free electrons' damping isn't calculated, but taken as 0.1 eV. The transitions between bands are smeared by 0.1 eV, and their lifetimes, which would smooth peaks and dips, are left out.", "A reflectance is a flat surface's at normal incidence, and the colour is that of its mirror reflection in daylight. They and ε are means over polarisations. The film is free-standing and has that mean ε, and the sunlight is AM1.5G. The sphere is far smaller than the wavelength, and a value for a range is a mean over photon energy.", "The lowest plasmon is taken as the first energy at which ε₁ rises through zero with an ε₂ under 2, or under 5 if that zero is sharp. The strongest peak of energy loss can lie far higher. Over 8 eV ε₁ often grazes zero, so the plasmon can be many eV wide, and another zero could have counted. Its energy hasn't been tested against measurement."], "structure": {"cell": {"a": 8.874, "b": 4.182, "c": 7.378}, "sites": [["Ir", "2e", 0.25, 0, 0.1987], ["In", "2a", 0, 0, 0], ["In", "2e", 0.25, 0, 0.5704], ["In", "2f", 0.25, 0.5, 0.9102], ["In", "4j", 0.06, 0.5, 0.3139]], "relaxed_in": "r²SCAN", "starting_structure": "a calculated one from the Alexandria database"}, "values": {"unscreened_plasma_energy_of_free_electrons_eV": 4.79, "least_unscreened_plasma_energy_over_polarisations_eV": 3.67, "polarisation_of_plasmon_and_onset": "along b", "lowest_plasmon_eV": 12.4, "interband_onset_eV": null, "reflectance_percent": {"450 nm": 64, "550 nm": 67, "633 nm": 69, "650 nm": 68}, "permittivity_at_633_nm": {"ε1": -12, "ε2": 35}, "interband_ε2": {"0.5 eV": 58, "0.75 eV": 48, "1 eV": 39, "1.25 eV": 40, "1.5 eV": 42, "2 eV": 33, "3 eV": 17, "5 eV": 5.8}, "plasmonic_quality_−ε1/ε2_at_633_nm": 0.35, "colour_CIELAB": {"L*": 85, "a*": 0, "b*": 2, "C*": 2}, "sunlight_absorbed_by_an_opaque_piece_percent": 33, "daylight_through_a_10_nm_film_percent": 14, "width_of_hyperbolic_range_eV": 0.0, "absorption_of_a_small_sphere_in_water_um2_per_um3": {"400 to 700 nm": 11, "700 to 1350 nm": 3.3}, "mean_interband_ε2_from_800_to_2500_nm": 44}, "ground_state": {"method": "r²SCAN", "program": "dft", "energy_above_hull_meV_per_atom": 16, "magnetic_order": "none"}, "notes_on_the_results": {"notes": ["The free electrons' plasma energy is 4.79 eV (3.7 along a, 5.5 along b and 5.0 along c). The plasmon is given for light polarised along b, where the crystal conducts best. That polarisation's ε₁ first rises through zero at 1.19 eV, but with an ε₂ of 32 that is too damped to count as a plasmon. The lowest zero that is sharp, or has little loss, is the plasmon at 12.40 eV.", "For light polarised along b, the ε₂ of the transitions between bands is already over 1 at 0.3 eV, the lowest energy that is looked at, so no onset is given. A clear window, in which it stays under 1 just above the plasmon, is looked for only where the plasmon lies under 5 eV.", "At 633 nm, depending on the polarisation, it reflects 71% along a, 69% along b and 66% along c, a contrast of 4 points by the unrounded values.", "The absorption of a small sphere of it in water has no strong, clear peak between 0.5 and 5 eV, but rises to 83 μm² per μm³ by 5 eV. The sphere's plasmon needs ε₁ near −3.5 and a small ε₂.", "From 0.57 eV to 1.66 eV, ε₁ is negative for one polarisation and positive for another. But to count as hyperbolic it has to be larger in size than ε₂ in both, and no such range is 0.05 eV wide. Within that stretch it comes nearest at 0.88 eV, where ε is 17 + 31i along a, −20 + 37i along b and −19 + 60i along c."]}, "run_times": {"this_property": ["r²SCAN single point with independent-particle optics (12 atoms, 240 k-points, 120-point k-mesh for the optics, 171 bands, k·p interpolation between the k-points): 2.3 min on 4 vCPUs (AMD EPYC)."]}}